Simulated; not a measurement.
{"formula": "Au2P3", "space_group": "C2/m", "property": "Seebeck coefficient against doping and temperature", "of": {"carriers": "electrons"}, "method": {"name": "Boltzmann equation at a constant relaxation time, on HSE06's bands with spin–orbit coupling, as our own script fitted them to its levels and r²SCAN's", "program": "The DFT code and BoltzTraP2 26.3.1", "known_error": "In our tests on five undoped semimetals at 300 K, it had the wrong sign in two, and missed the measured coefficients by 8 to 79 μV/K, while it gave another, Fe₂VAl, a false gap of about 1 eV. In later tests with the DFT code on ScAs and WSi₂, whose bands overlap by over 1 eV, it had the right signs, and missed their small coefficients by up to 7 μV/K. Our only test on a doped crystal whose bands overlap by over 0.1 eV in r²SCAN was Cu₃SbSe₄, which is really a semiconductor, and there it missed measured coefficients by up to 370 μV/K."}, "notes": ["BoltzTraP2 interpolated the bands from 508 k-points that symmetry leaves distinct, and misses further points near the edges by about 1 meV.", "Each mass is that of one parabolic band with as many electrons and the same conductivity or Seebeck coefficient. Those are of the electrons alone, and count the undoped crystal's own among them.", "The values without an axis are for grains of all orientations side by side. In so low a symmetry the axes are the conductivity's principal ones, which are found anew at each doping and temperature.", "While one sign of carrier conducts, the coefficient depends on how the relaxation time changes with energy, and not on its length. The second set of values has scattering in proportion to the density of states, which in doped crystals missed measurements by more, nearly always falling short, and sometimes had the wrong sign. Among undoped semimetals it had the measured sign in CoSi, NbP, NbAs, TaAs and ScAs, but on r²SCAN's bands not in Fe₂VAl.", "Doping only moves the Fermi level in the static crystal's bands, which is crude at 10²¹ per cm³. Phonon drag and polarons are left out, and whether the crystal can be so doped or so heated isn't calculated."], "caution": "Some of these results are doubtful; see the notes after them.", "structure": {"cell": {"a": 5.892, "b": 14.453, "c": 4.736, "beta": 107.67}, "sites": [["Au", "4e", 0.25, 0.25, 0], ["Au", "4h", 0, 0.1099, 0.5], ["P", "4i", 0.318, 0, 0.0327], ["P", "8j", 0.1714, 0.378, 0.6789]], "relaxed_in": "r²SCAN", "starting_structure": "a measured one from the Crystallography Open Database"}, "values": {"net_doping_per_cm3": [1e+18, 1e+19, 1e+20, 1e+21], "seebeck_coefficient_microvolt_per_K": {"300 K": [-18, -45, -26, null], "600 K": [-19, -42, -52, null], "900 K": [-15, -31, -74, null]}, "seebeck_coefficient_with_scattering_by_density_of_states_microvolt_per_K": {"300 K": [-78, -66, -6, null], "600 K": [-76, -71, -15, null], "900 K": [-73, -69, -24, null]}, "seebeck_coefficient_by_axis_microvolt_per_K": {"best conducting": {"300 K": [-38, -58, -23, null], "600 K": [-39, -62, -48, null], "900 K": [-31, -50, -70, null]}, "second": {"300 K": [38, 18, -28, null], "600 K": [44, 38, -54, null], "900 K": [49, 47, -64, null]}, "third": {"300 K": [19, -37, -36, null], "600 K": [-11, -44, -71, null], "900 K": [-43, -61, -105, null]}}, "conductivity_over_relaxation_time_1e18_per_ohm_m_s": {"300 K": [3.3, 3.8, 16, null], "600 K": [5.2, 5.6, 16, null], "900 K": [7.7, 8.0, 15, null]}, "conductivity_over_relaxation_time_by_axis_1e18_per_ohm_m_s": {"best conducting": {"300 K": [7.1, 8.7, 35, null], "600 K": [11, 12, 34, null], "900 K": [16, 16, 33, null]}, "second": {"300 K": [1.9, 1.7, 6.7, null], "600 K": [3.2, 3.1, 6.6, null], "900 K": [4.9, 4.8, 6.7, null]}, "third": {"300 K": [0.89, 0.94, 6.3, null], "600 K": [1.6, 1.7, 6.3, null], "900 K": [2.6, 2.7, 6.4, null]}}, "undoped_seebeck_coefficient_microvolt_per_K": {"300 K": -15, "600 K": -16, "900 K": -14}, "undoped_seebeck_coefficient_with_scattering_by_density_of_states_microvolt_per_K": {"300 K": -78, "600 K": -77, "900 K": -73}, "undoped_seebeck_coefficient_by_axis_microvolt_per_K": {"best conducting": {"300 K": -34, "600 K": -35, "900 K": -29}, "second": {"300 K": 37, "600 K": 43, "900 K": 49}, "third": {"300 K": 25, "600 K": -7, "900 K": -41}}, "undoped_conductivity_over_relaxation_time_1e18_per_ohm_m_s": {"300 K": 3.3, "600 K": 5.2, "900 K": 7.7}, "undoped_conductivity_over_relaxation_time_by_axis_1e18_per_ohm_m_s": {"best conducting": {"300 K": 7.0, "600 K": 11, "900 K": 16}, "second": {"300 K": 1.9, "600 K": 3.2, "900 K": 4.9}, "third": {"300 K": 0.89, "600 K": 1.6, "900 K": 2.6}}, "undoped_carriers_of_each_sign_per_cm3": {"300 K": 8.8e+18, "600 K": 1.6e+19, "900 K": 2.8e+19}, "fermi_level_above_the_conduction_band_bottom_eV": {"300 K": [0.08, 0.1, 0.36, null], "600 K": [0.1, 0.12, 0.35, null], "900 K": [0.13, 0.14, 0.33, null]}, "conductivity_mass_in_electron_masses": {"300 K": [0.11, 0.11, 0.18, null], "600 K": [0.13, 0.13, 0.18, null], "900 K": [0.15, 0.15, 0.19, null]}, "seebeck_mass_in_electron_masses": {"300 K": [0.17, 0.17, 0.18, null], "600 K": [0.17, 0.17, 0.19, null], "900 K": [0.18, 0.18, 0.21, null]}, "highest_power_factor_over_relaxation_time_1e10_W_per_m_K2_s": {"300 K": 1.6, "600 K": 5.1, "900 K": 15}, "doping_at_that_power_factor_per_cm3": {"300 K": 3e+19, "600 K": 3e+20, "900 K": 3e+20}, "seebeck_coefficient_at_that_power_factor_microvolt_per_K": {"300 K": -51, "600 K": -41, "900 K": -67}, "overlap_of_these_bands_eV": 0.09}, "ground_state": {"method": "r²SCAN", "program": "dft", "energy_above_hull_meV_per_atom": 0, "magnetic_order": "none"}, "notes_on_the_results": {"notes": ["The bands are r²SCAN's, corrected by a fit to HSE06's own levels at 41 k-points. Near the edges the fit misses a point that is left out of it by about 4 meV, on average.", "The bands have an overlap of 0.09 eV, against an overlap of 0.28 eV in r²SCAN with spin–orbit coupling. A narrow gap or an overlap can change much with the method, and these results with it. HSE06 was made self-consistent on a thin k-mesh, which can widen a narrow gap by about 0.05 eV.", "Within 0.3 eV of their bottom, the conduction bands have minima at the zone-boundary point k = (0, 0, 0.5) (one valley). Here k is in the reciprocal axes of the conventional cell. Valleys with a barrier of under 15 meV between them count as one.", "If the real crystal has a gap, even HSE06 may leave it too narrow or closed, since the structure was relaxed without one, which can move the bonds that set it.", "The undoped crystal's own electrons and holes change the coefficient by 10 μV/K or more up to 10¹⁹ per cm³ at 300 K, up to 10¹⁹ at 600 K and up to 10¹⁹ at 900 K, and the second set's often at heavier doping and lower temperature too. Those values hang on the overlap, and on giving electrons and holes the same relaxation time.", "The undoped values hang on the overlap, and the coefficient above all on the assumption that electrons and holes have the same relaxation time.", "A null Seebeck coefficient at one doping is where the Fermi level would lie over 0.5 eV beyond the overlap, which wasn't calculated.", "The highest power factor is sought among the dopings of 10¹⁷ to 10²¹ per cm³ that give the coefficient the carriers' own sign, and leave the Fermi level within 0.5 eV of the overlap. At 600 and 900 K it is still rising at one of those limits. At 300, 600 and 900 K its coefficient is under 100 μV/K in size, so the carriers' own conduction of heat would leave a poor thermoelectric.", "The remaining notes are on the crystal's structure and ground state.", "The ground state's bands, in r²SCAN, touch or overlap only slightly, and that functional can close a real gap."]}, "run_times": {"this_property": ["r²SCAN+SOC single point with band energies, 8 runs (10 atoms, 280 k-points): from 20 s (bands at 5 k-points) to 60 s (bands at 115 k-points) on 16 vCPUs (AMD EPYC), summing to 4.7 min.", "Gaussian-process model of a hybrid's correction to the bands, 3 runs: 1 to 2 s each on 4 vCPUs (AMD EPYC), summing to 5 s.", "HSE06+SOC single point with band energies, 2 runs (10 atoms, 24 k-points, light settings): 6.1 min (bands at 12 k-points) and 6.9 min (bands at 18 k-points) on 16 vCPUs (AMD EPYC).", "BoltzTraP2, band interpolation and Boltzmann transport (10 atoms, 4 bands, 508 irreducible k-points): 43 s on 4 vCPUs (AMD EPYC).", "BoltzTraP2, band interpolation and search for valleys (10 atoms, 4 bands, 508 irreducible k-points): 35 s on 4 vCPUs (AMD EPYC).", "Together these used 4.8 vCPU-hours."]}}